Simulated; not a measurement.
{"material": "amorphous Ga₉₄In₆ oxide", "family": "amorphous oxide semiconductors", "design": {"base": "Ga", "second": "In", "second_percent": 6, "third": null, "third_percent": 0, "fourth": null, "fourth_percent": 0}, "nominal_atomic_percent": {"Ga": 37.6, "In": 2.4, "O": 60.0}, "method": "One cell of this glass, which learned potentials quenched from the melt and DFT then relaxed. One cell's values scatter about the glass's. Springs kept the hot anions from pairing. So fast a quench leaves more disorder than a real glass has, and the composition may really crystallise or unmix. VASP then calculated the cells in r²SCAN+rVV10 at one k-point, without spin. A cell counts as relaxed if no force is over 0.15 eV/Å. A learned potential proposes how the ions follow a strain or a field, and directions in which it slides are pinned. That can leave one cell's modulus a fifth too high. The moduli are Voigt's averages, an upper bound. Neighbours are counted within 1.32 times the cation's usual distance to its three nearest anions, and their means are over the cations. The mean bond length averages each kind of bond's median. The formation energy is from the elements' crystals and molecules, whose runs had their own cutoff and k-meshes, with no correction. The electrons' responses are plain r²SCAN's. The spectrum is of independent electrons on a finer mesh, with the empty bands raised by HSE06's shift. Tauc's line is fitted where α is 30,000 to 200,000 per cm, and no gap is given where it ends well below the cells' lowest transitions. The index is at 633 nm, from ε∞ in a finite field, with that spectrum's dispersion.", "check_against_measurements": {"summary": "Against measurements on dense films and bulk glasses of oxides and oxynitrides, this method's mean error, and its root-mean-square error in a change, were: density 1% low and 5% (45 cases); Young's modulus 18% low and 21% (29 cases); index 1% high and 3% (34 cases); dielectric constant κ 3% low and 37% (76 cases); Tauc gap 13% low and 23% (31 cases, and 1 with no value). Over amorphous materials of all sorts, they were 1% high and 2% for 50 bond lengths, and 1% high and 13% for 53 coordination numbers. No formation energy or thermal conductivity was compared.", "properties": {"density": {"bar": "met", "least_change_taken_as_resolved": "12%"}, "Young's modulus": {"bar": "missed, with an error in a change of 21% (23% among films), against a bar of 11% and 64% for predicting no change", "least_change_taken_as_resolved": "26%"}, "refractive index": {"bar": "missed, with an error in a change of 4.1% among films, against a bar of 3.5% and 19% for predicting no change", "least_change_taken_as_resolved": "7%"}, "dielectric constant κ": {"bar": "missed, with an error in a change of 37% (45% among films), against a bar of 15% and 90% for predicting no change", "least_change_taken_as_resolved": "57%"}, "mean bond length": {"bar": "missed, with an error in a change of 2.7% among films, against a bar of 2% and 22% for predicting no change", "least_change_taken_as_resolved": "4%"}, "mean coordination number": {"bar": "missed, with an error in a change of 13% (15% among films), against a bar of 10% and 69% for predicting no change", "least_change_taken_as_resolved": "17%"}}}, "atoms_in_the_cell": {"Ga": 37, "In": 3, "O": 60}, "density_g_per_cm3": 5.448, "youngs_modulus_gpa": 135.532, "mean_coordination": 4.825, "mean_bond_length_angstrom": 1.925, "formation_energy_ev_per_atom": -1.994, "static_dielectric_constant": 11.764, "refractive_index": 1.915, "bulk_modulus_gpa": 121.966, "shear_modulus_gpa": 51.541, "electronic_dielectric_constant": 3.554, "hse06_gap_between_levels_at_gamma_ev": 3.446, "failures": [], "structure_from_the_learned_potential": {"cubic_cell_side_angstrom": 10.609, "positions_angstrom": {"Ga": [[9.57, 3.254, 3.961], [4.535, 8.251, 6.517], [2.341, 6.337, 5.464], [3.702, 6.377, 8.592], [10.378, 6.117, 3.846], [4.731, 3.526, 9.219], [6.471, 9.114, 1.883], [7.099, 3.709, 5.7], [0.8, 7.047, 9.357], [7.801, 4.035, 8.769], [7.145, 0.882, 4.119], [4.919, 2.079, 5.525], [10.341, 7.132, 6.767], [0.818, 0.917, 7.574], [4.218, 8.403, 3.513], [2.573, 0.072, 5.281], [4.121, 0.965, 2.411], [9.562, 0.109, 5.273], [3.722, 8.519, 0.59], [4.63, 4.153, 1.637], [9.518, 7.402, 1.067], [1.95, 6.162, 1.954], [5.976, 9.007, 9.254], [10.518, 4.064, 7.131], [7.506, 7.985, 4.901], [2.162, 3.587, 4.139], [7.665, 5.398, 2.881], [2.176, 3.007, 0.469], [8.924, 10.509, 1.423], [1.054, 10.149, 0.167], [6.469, 6.258, 10.469], [4.763, 5.118, 4.217], [9.781, 2.131, 9.84], [1.19, 0.923, 3.016], [9.684, 4.52, 0.724], [7.232, 6.739, 7.603], [2.926, 3.267, 7.013]], "In": [[3.844, 0.506, 8.761], [9.342, 9.586, 8.77], [6.71, 1.672, 0.216]], "O": [[0.457, 0.716, 9.418], [2.617, 7.125, 9.913], [9.356, 3.109, 8.269], [7.799, 5.839, 9.223], [10.395, 6.063, 10.585], [4.651, 9.738, 1.94], [7.626, 8.504, 8.748], [0.715, 2.634, 3.54], [5.489, 6.874, 8.75], [2.389, 4.517, 5.77], [9.75, 0.283, 7.11], [8.294, 8.787, 1.405], [3.6, 4.587, 8.253], [5.291, 4.801, 0.001], [5.665, 8.026, 0.371], [5.789, 5.329, 2.688], [0.691, 0.056, 4.76], [6.136, 8.235, 3.476], [8.971, 1.47, 4.092], [1.553, 5.36, 3.581], [6.83, 1.863, 5.794], [9.621, 4.636, 2.58], [3.344, 2.387, 9.768], [5.251, 4.017, 5.575], [3.187, 7.573, 2.069], [2.987, 2.027, 5.245], [5.141, 2.335, 1.424], [3.848, 9.255, 5.15], [7.956, 6.118, 1.156], [0.291, 7.138, 2.293], [2.797, 9.894, 10.375], [1.187, 2.723, 7.414], [0.279, 8.307, 8.063], [0.68, 7.14, 5.215], [7.548, 4.811, 7.034], [8.005, 9.819, 4.789], [3.894, 6.702, 4.485], [4.367, 2.129, 7.396], [10.062, 4.395, 5.377], [2.754, 4.704, 1.028], [0.106, 0.158, 1.681], [2.75, 0.002, 3.392], [5.628, 0.086, 9.974], [8.609, 7.482, 6.484], [4.744, 9.379, 7.943], [10.519, 8.688, 10.507], [2.443, 1.658, 1.668], [0.39, 5.724, 7.824], [6.157, 7.441, 6.143], [2.347, 0.059, 7.18], [7.272, 0.406, 2.124], [3.792, 3.812, 3.307], [8.409, 3.303, 0.096], [0.369, 3.206, 0.184], [8.527, 6.717, 3.906], [5.287, 1.072, 3.949], [3.114, 7.135, 7.004], [6.414, 2.838, 9.055], [8.634, 0.62, 10.283], [7.707, 3.851, 3.976]]}}, "structure_relaxed_by_dft": {"cubic_cell_side_angstrom": 10.579, "positions_angstrom": {"Ga": [[9.537, 3.237, 3.936], [4.527, 8.214, 6.499], [2.329, 6.328, 5.447], [3.71, 6.346, 8.563], [10.339, 6.099, 3.858], [4.719, 3.494, 9.193], [6.444, 9.086, 1.87], [7.082, 3.687, 5.685], [0.816, 7.065, 9.334], [7.779, 4.02, 8.738], [7.114, 0.875, 4.092], [4.905, 2.058, 5.512], [10.322, 7.16, 6.752], [0.81, 0.911, 7.544], [4.176, 8.417, 3.492], [2.567, 0.061, 5.279], [4.104, 0.954, 2.383], [9.516, 0.103, 5.261], [3.707, 8.459, 0.561], [4.607, 4.152, 1.633], [9.5, 7.388, 1.067], [1.913, 6.154, 1.933], [5.984, 8.996, 9.237], [10.498, 4.078, 7.109], [7.462, 7.962, 4.875], [2.15, 3.581, 4.131], [7.64, 5.378, 2.868], [2.161, 2.996, 0.466], [8.892, 10.485, 1.436], [1.067, 10.139, 0.182], [6.467, 6.236, 10.427], [4.755, 5.12, 4.218], [9.751, 2.124, 9.813], [1.185, 0.898, 3.026], [9.638, 4.521, 0.72], [7.228, 6.717, 7.576], [2.921, 3.245, 6.992]], "In": [[3.831, 0.485, 8.742], [9.321, 9.576, 8.757], [6.697, 1.68, 0.223]], "O": [[0.462, 0.715, 9.394], [2.646, 7.118, 9.896], [9.335, 3.1, 8.241], [7.829, 5.822, 9.201], [10.431, 6.043, 0.004], [4.632, 9.71, 1.916], [7.631, 8.467, 8.748], [0.711, 2.617, 3.534], [5.502, 6.825, 8.705], [2.359, 4.512, 5.77], [9.693, 0.302, 7.096], [8.263, 8.762, 1.396], [3.586, 4.562, 8.229], [5.29, 4.778, 10.569], [5.65, 7.986, 0.364], [5.767, 5.338, 2.671], [0.685, 0.039, 4.766], [6.103, 8.209, 3.463], [8.952, 1.449, 4.041], [1.542, 5.343, 3.565], [6.827, 1.839, 5.78], [9.593, 4.624, 2.581], [3.319, 2.361, 9.732], [5.23, 4.003, 5.577], [3.151, 7.559, 2.063], [2.966, 2.017, 5.232], [5.116, 2.333, 1.409], [3.866, 9.254, 5.153], [7.957, 6.088, 1.14], [0.276, 7.148, 2.319], [2.801, 9.862, 10.331], [1.18, 2.717, 7.4], [0.313, 8.342, 8.033], [0.68, 7.153, 5.195], [7.536, 4.808, 7.006], [7.962, 9.789, 4.762], [3.876, 6.705, 4.474], [4.365, 2.098, 7.38], [10.018, 4.396, 5.351], [2.747, 4.695, 1.017], [0.1, 0.159, 1.689], [2.746, 10.538, 3.381], [5.621, 0.093, 9.964], [8.588, 7.499, 6.463], [4.751, 9.346, 7.923], [10.51, 8.657, 10.483], [2.422, 1.626, 1.653], [0.391, 5.74, 7.813], [6.133, 7.38, 6.111], [2.342, 0.04, 7.175], [7.233, 0.417, 2.114], [3.788, 3.798, 3.308], [8.362, 3.285, 0.11], [0.355, 3.197, 0.2], [8.487, 6.693, 3.902], [5.258, 1.067, 3.931], [3.087, 7.122, 6.999], [6.403, 2.808, 9.006], [8.607, 0.612, 10.255], [7.659, 3.811, 3.943]]}}, "run_times": ["melt and quench on the learned potential PET-MAD-S 1.6 (with VASP's single points, to correct its pressure), 6 runs (100 atoms): 2,442 to 5,435 s each on 16 vCPUs (AMD EPYC, Intel Xeon).", "r²SCAN+rVV10 relaxation in VASP, 6 runs (100 atoms): 618 to 6,853 s each on 16 vCPUs (AMD EPYC).", "r²SCAN response to a field in VASP, 4 runs (100 atoms): 1,347 to 3,016 s each on 16 vCPUs (AMD EPYC, Intel Xeon).", "r²SCAN+rVV10 force constants in VASP, 4 runs (100 atoms): 1,386 to 2,170 s each on 16 vCPUs (AMD EPYC).", "r²SCAN+rVV10 elastic constants in VASP, 6 runs (100 atoms): 1,715 to 3,719 s each on 16 vCPUs (AMD EPYC, Intel Xeon).", "HSE06 levels in VASP, 4 runs (100 atoms): 387 to 572 s each on 16 vCPUs (AMD EPYC).", "r²SCAN optical spectrum in VASP, 4 runs (100 atoms): 1,150 to 2,207 s each on 16 vCPUs (AMD EPYC, Intel Xeon)."]}